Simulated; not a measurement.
{"formula": "AgAuAl2Te4", "space_group": "I-42m", "property": "second-order optical susceptibility", "method": {"name": "r²SCAN perturbation theory to third order, for the electrons at low frequency with the ions held, on the structure from r²SCAN+rVV10", "program": "The DFT code, with our own scripts for the figures over directions", "known_error": "In our tests on CdTe, ZnGeP₂, GaAs and ZnO, whose gaps in r²SCAN are under 1.5 eV, the largest entries were 1.2, 1.2, 1.35 and 3.2 times those measured with infrared light (ZnO's by Zu et al., arXiv:2304.14532), and a smaller entry was far rougher."}, "notes": ["The response has local fields but no excitons, and keeps r²SCAN's own gap, which is about 0.8 eV on its k-mesh, though a mesh can miss the band edges.", "d is half of χ⁽²⁾, in Voigt's notation with x, y and z along a, b and c. Symmetry, and Kleinman's at low frequency, gives the entries that aren't listed, and all change sign in the inverted crystal.", "A powder's d is Kurtz and Perry's root mean square over orientations, which ignores phase matching. The largest d is a size, without its sign.", "A direction in square brackets is a lattice vector's.", "The values leave out spin–orbit coupling.", "The remaining notes are on the crystal's structure and ground state.", "r²SCAN+rVV10 puts Cu's and Ag's filled d levels too high, so such a compound's gap is typically 0.6 to 1.1 eV too narrow, and can close.", "With spin–orbit coupling a gap in r²SCAN+rVV10 is usually too narrow, so it needn't be nearer the real one than the gap without."], "structure": {"cell": {"a": 6.105, "c": 12.846}, "sites": [["Ag", "2a", 0, 0, 0], ["Au", "2b", 0, 0, 0.5], ["Al", "4d", 0, 0.5, 0.25], ["Te", "8i", 0.2482, 0.2482, 0.3694]], "relaxed_in": "r²SCAN+rVV10", "starting_structure": "a calculated one from the Alexandria database"}, "values": {"powder_d_pm_per_V": 48.8, "largest_d_with_pump_and_harmonic_polarised_alike_pm_per_V": 66.6, "light_polarised_for_that_d": "along [221]", "d_pm_per_V": {"d14": -57.7}, "refractive_indices_for_light_polarised": {"across c": 2.944, "along c": 3.049}, "miller_ratio_pm_per_V": 0.1}, "ground_state": {"method": "r²SCAN+rVV10", "program": "dft", "energy_above_hull_meV_per_atom": 53, "magnetic_order": "none"}, "notes_on_the_results": {"notes": ["Miller's ratio is the powder's d over the cube of the mean linear susceptibility. The run bounds its own numerical error at 0.02 pm/V in an entry of d."]}, "run_times": {"this_property": ["r²SCAN DFPT Raman tensors and χ⁽²⁾ with their ground state (8 atoms, 4×4×4 k-mesh, 7×7×7 k-mesh for the density and further k-points of its own for the field's response): 16 min on 16 vCPUs (Intel Xeon)."]}}